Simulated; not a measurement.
{"formula": "MgGa2Te4", "space_group": "I-42m", "property": "dielectric response", "method": {"name": "r²SCAN perturbation theory for the field, and r²SCAN+rVV10 finite displacements for the vibrations, at 0 K", "program": "dft", "known_error": "In our tests against measurements, in r²SCAN, electronic permittivities of main-group and closed-shell compounds were typically 4% too high (65 crystals), and static ones under 20 were 4% off (85, mostly measured at room temperature)."}, "notes": ["In our tests on crystals that have gaps under 1.5 eV and no Pb or Bi, the electronic permittivity was up to 40% off.", "The indices and the reflectance, at normal incidence, hold well below the gap and above the vibrations, and the polarisability is by Clausius and Mossotti's relation. A single permittivity is a mean over directions, and the single index and the reflectance follow from the mean electronic permittivity. The principal indices are listed lowest first, and the birefringence is their spread.", "Tensors have x along a and y in the plane of a and b, and a Born tensor is that of the atom at its site's listed position, with a row for each direction of the field.", "The listed frequencies are harmonic, at Γ and transverse, with each degenerate set given once. Stability away from Γ wasn't calculated.", "The static permittivity is for a cell that keeps its shape, so it leaves out any part from a piezoelectric strain.", "The values leave out spin–orbit coupling.", "The remaining notes are on the crystal's structure and ground state.", "Without spin–orbit coupling, a narrow gap in r²SCAN+rVV10 of a compound of Sb, Te, Hg or Tl can be too wide as well as too narrow.", "With spin–orbit coupling a gap in r²SCAN+rVV10 is usually too narrow, so it needn't be nearer the real one than the gap without."], "caution": "Some of these results are doubtful; see the notes after them.", "structure": {"cell": {"a": 5.957, "c": 12.484}, "sites": [["Mg", "2a", 0, 0, 0], ["Ga", "4d", 0, 0.5, 0.25], ["Te", "8i", 0.2255, 0.2255, 0.3773]], "relaxed_in": "r²SCAN+rVV10", "starting_structure": "a calculated one from the Alexandria database"}, "values": {"static_permittivity": 10.6, "electronic_permittivity": 8.03, "ionic_permittivity": 2.57, "refractive_index": 2.83, "principal_refractive_indices": [2.762, 2.869, 2.869], "birefringence": 0.107, "reflectance_below_the_gap": 0.229, "electronic_polarisability_Å3_per_formula_unit": 37.1, "static_permittivity_tensor": [[11.0, 0, 0], [0, 11.0, 0], [0, 0, 9.89]], "electronic_permittivity_tensor": [[8.23, 0, 0], [0, 8.23, 0], [0, 0, 7.63]], "born_charges_e": [{"site": "Mg", "mean": 1.95, "tensor": [[1.65, 0, 0], [0, 1.65, 0], [0, 0, 2.55]]}, {"site": "Ga", "mean": 2.53, "tensor": [[2.8, -0.24, 0], [0.24, 2.8, 0], [0, 0, 1.98]]}, {"site": "Te", "mean": -1.75, "tensor": [[-1.81, 0.76, -0.28], [0.76, -1.81, -0.28], [-0.31, -0.31, -1.63]]}], "infrared_active_frequencies_cm-1": [58, 81, 97, 180, 191, 222, 251, 264], "permittivity_that_each_adds": [0.09, 0.01, 0.09, 1.3, 0.12, 0.58, 0.08, 0.31], "other_optical_frequencies_cm-1": [69, 106, 130, 140, 190], "highest_polar_longitudinal_frequency_cm-1": 273}, "ground_state": {"method": "r²SCAN+rVV10", "program": "dft", "energy_above_hull_meV_per_atom": 19, "magnetic_order": "none"}, "notes_on_the_results": {"notes": ["The least direct gap is only 0.96 eV in r²SCAN+rVV10, whose gaps are usually too narrow, so the electronic permittivity and the figures that grow with it may be too large. In our tests r²SCAN's ε∞ was 7% above measurement in GaAs, but 29% in Cu₂O, whose band edge has d states.", "Of the 2.57 that the ions add to the mean permittivity, 1.30 comes from the vibration at 180 cm⁻¹ (kinetic energy 63% Ga and 37% Te), 0.58 from that at 222 cm⁻¹ (56% Ga, 26% Te and 18% Mg) and 0.31 from that at 264 cm⁻¹ (88% Mg and 12% Te). The polar vibrations' mean frequency, weighted by what each adds and taken over inverse squares, is 187 cm⁻¹. That leaves out those under 97 cm⁻¹, which together add only 0.09.", "The lowest optical vibration's kinetic energy is 78% Te and 16% Ga, and the highest one's 88% Mg and 12% Te.", "The remaining notes are on the crystal's structure and ground state.", "The crystal lies 19 meV per atom above another structure of this formula, one built by analogy with a form of ZnGa₂Te₄, in space group I-4."]}, "run_times": {"this_property": ["r²SCAN+rVV10 finite-difference Γ-point phonons with their ground state (7 atoms, 147 k-points): 91 s on 16 vCPUs (Intel Xeon).", "r²SCAN DFPT permittivity and Born charges with their ground state (7 atoms, 147 k-points, 8×8×8 k-mesh for the density and further k-points of its own for the field's response): 1.8 min on 16 vCPUs (Intel Xeon).", "Together these used 53 vCPU-minutes."]}}